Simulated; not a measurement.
{"formula": "K2NaInI4", "space_group": "P2/m", "property": "relaxed structure and formation energy", "method": {"name": "r²SCAN+rVV10", "program": "our DFT code"}, "notes": ["A learned potential took the relaxation's first steps, and DFT finished it. No distortion of lower symmetry was looked for, except any that an order of spins or orbitals brings, so the crystal may be unstable against one.", "The values with spin–orbit coupling rest on a further run, with no atom moved. All the others leave it out. In our tests on six compounds, our DFT code and VASP differed by 0.01 eV per atom on average in the coupling's effect on the formation energy.", "The hull is built from a list of measured and predicted phases of these elements, in the same method. Most of those were relaxed by a learned potential and then loosely by DFT, which in a few left the potential's cell as it was.", "A label such as K1 counts that element's sites, in the structure's order.", "The formation energy is relative to bcc K, bcc Na, fcc In and solid I₂.", "Our list of phases has no other structure of this formula, so none was compared.", "The gap of a halide in r²SCAN+rVV10 is typically 25 to 35% too narrow, by our tests."], "structure": {"cell": {"a": 8.355, "b": 4.825, "c": 8.46, "beta": 109.22}, "sites": [["K", "1a", 0, 0, 0], ["K", "1f", 0, 0.5, 0.5], ["Na", "1e", 0.5, 0.5, 0], ["In", "1g", 0.5, 0, 0.5], ["I", "2m", 0.2668, 0, 0.7666], ["I", "2n", 0.2596, 0.5, 0.2406]], "relaxed_in": "r²SCAN+rVV10", "before_relaxation": {"source": "a calculated one from the Alexandria database", "space_group": "P2/m", "cell": {"a": 8.542, "b": 4.933, "c": 8.606, "beta": 109.32}, "sites": [["K", "1a", 0, 0, 0], ["K", "1f", 0, 0.5, 0.5], ["Na", "1e", 0.5, 0.5, 0], ["In", "1g", 0.5, 0, 0.5], ["I", "2m", 0.2673, 0, 0.7658], ["I", "2n", 0.2607, 0.5, 0.2414]]}}, "values": {"formation_energy_eV_per_atom": -1.312, "energy_above_hull_meV_per_atom": 34, "cohesive_energy_eV_per_atom": 2.74, "band_gap_eV": 3.01, "gap_is_direct": false, "least_direct_gap_eV": 3.13, "density_g_per_cm3": 3.73, "volume_Å3_per_atom": 40.25, "magnetic_order": "none", "formation_energy_with_spin_orbit_eV_per_atom": -1.296, "band_gap_with_spin_orbit_eV": 2.93, "least_direct_gap_with_spin_orbit_eV": 3.06, "dimensions_of_bonding": 3, "is_polar": false, "nearest_neighbours_Å": {"Na–I": 3.3, "In–I": 3.43, "K–I": 3.43}, "neighbours": {"K1": "6 I at 3.43 Å [KI₆ octahedron, angles 86 to 94°]", "K2": "6 I (4 at 3.54 and 2 at 3.56 Å) [KI₆ octahedron, angles 86 to 94°]", "Na": "6 I (2 at 3.30 and 4 at 3.31 Å) [NaI₆ octahedron, angles 87 to 93°]", "In": "6 I at 3.43 Å [InI₆ octahedron, angles 85 to 95°]", "I1": "2 Na at 3.31 Å, 3 K (1 at 3.43 and 2 at 3.54 Å) and 1 In at 3.43 Å", "I2": "1 Na at 3.30 Å, 3 K (2 at 3.43 and 1 at 3.56 Å) and 2 In at 3.43 Å"}, "lowest_mixture_of_other_formulas": [{"formula": "KI", "space_group": "Fm-3m", "share_of_atoms": 0.5, "formation_energy_eV_per_atom": -1.693, "structure_is_from": "the Materials Project"}, {"formula": "InI", "space_group": "Cmcm", "share_of_atoms": 0.25, "formation_energy_eV_per_atom": -0.522, "structure_is_from": "the Materials Project"}, {"formula": "NaI", "space_group": "Fm-3m", "share_of_atoms": 0.25, "formation_energy_eV_per_atom": -1.472, "structure_is_from": "the Materials Project"}], "energy_above_that_mixture_meV_per_atom": 34}, "notes_on_the_results": {"notes": ["Through its 6 I, Na shares edges with 2 Na and 4 In. Through its 6 I, In shares edges with 4 Na and 2 In. That count leaves out K.", "No moments survive from a start with parallel spins.", "The band gap is indirect, from the zone-boundary point k = (0, 0, 0.5) to the zone-boundary point k = (0.5, 0, 0). The least direct gap lies at the zone-boundary point k = (0.5, 0, 0). Here k is in the reciprocal axes of the conventional cell."], "on_the_method": {"known_error": "On compounds with a large volume per atom in our tests, it missed measured formation enthalpies by 0.06 eV per atom and volumes by 1.7% on average. Its competing phases and elements may have used any of our builds. Put on one zero, their energies agreed within 0.13 meV per atom in nine of ten, but about one magnetic run in fifty ended in another state."}}, "run_times": {"relaxation_and_ground_state": ["The learned potential PET-MAD, first guess at the structure, which DFT may not use (8 atoms): 11 s on 4 vCPUs (Intel Xeon).", "Our DFT code, r²SCAN+rVV10 single point, 2 runs (8 atoms): 9 s (16 k-points) and 12 s (32 k-points, spin-polarised) on 4 vCPUs (Intel Xeon).", "Our DFT code, r²SCAN+rVV10 relaxation (8 atoms, 32 k-points, 4 steps): 15 s on 4 vCPUs (Intel Xeon).", "Our DFT code, r²SCAN+rVV10 relaxation (8 atoms, 120 k-points, 3 steps): 13 s on 16 vCPUs (Intel Xeon).", "Our DFT code, r²SCAN+rVV10 single point with band energies, 2 runs (8 atoms, 32 k-points): 11 s (bands at 90 k-points) and 19 s (bands at 50 k-points) on 16 vCPUs (Intel Xeon).", "Our DFT code, r²SCAN+rVV10+SOC single point with band energies (8 atoms, 16 k-points, bands at 13 k-points): 5 s on 16 vCPUs (AMD EPYC).", "Together these used 16 vCPU-minutes."]}}